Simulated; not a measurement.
{"formula": "Rb2NiAuO4", "space_group": "Cm", "property": "a calculation that gave no result", "of": {"calculation": "magnetocrystalline anisotropy", "settings": {"functional": "r2SCAN", "self-consistent": false}}, "method": {"name": "magnetocrystalline anisotropy, for the crystal as relaxed in r²SCAN+U (U = 2.4 eV on Ni)", "program": "dft"}, "notes": ["The remaining notes are on the crystal's structure and ground state.", "The crystal's structure is within 0.1 Å of space group Amm2.", "In our tests on oxides, the gap in r²SCAN with a U missed measured ones by 0.5 eV on average, and was about as often too wide as too narrow.", "r²SCAN+U can choose the wrong magnetic order, or give one to a crystal that really has none.", "With a U, an order of the d orbitals can distort a crystal far more than it really does."], "structure": {"cell": {"a": 12.098, "b": 4.752, "c": 5.748, "beta": 90.17}, "sites": [["Rb", "2a", 0, 0, 0], ["Rb", "2a", 0.3933, 0, 0.5002], ["Ni", "2a", 0.6966, 0, 0.5052], ["Au", "2a", 0.7009, 0, 0.0054], ["O", "2a", 0.592, 0, 0.7428], ["O", "2a", 0.5967, 0, 0.2737], ["O", "2a", 0.8003, 0, 0.7287], ["O", "2a", 0.8053, 0, 0.2762]], "relaxed_in": "r²SCAN+U (U = 2.4 eV on Ni)", "starting_structure": "a calculated one from the Open Quantum Materials Database"}, "ground_state": {"method": "r²SCAN+U", "program": "dft", "energy_above_hull_meV_per_atom": 7, "magnetic_order": "antiferromagnetic"}, "notes_on_the_results": {"notes": ["The anisotropy is not settled, since second variation couldn't be solved, and self-consistent runs alone aren't made for an order of so low a symmetry. The finest k-mesh has 48 points, with a smearing of 0.05 eV.", "The remaining notes are on the crystal's structure and ground state.", "The crystal's relaxation began in space group Amm2 with 8 atoms in the primitive cell, and didn't keep that symmetry."]}, "run_times": {"this_calculation": ["r²SCAN single point with force-theorem magnetic anisotropy, stopped by an error (16 atoms, 36 k-points, spin-polarised): 50 s on 16 vCPUs (AMD EPYC).", "r²SCAN single point, 2 runs (16 atoms, spin-polarised): 35 s (36 k-points) and 60 s (48 k-points) on 16 vCPUs (Intel Xeon).", "pymatgen, Ewald sums of magnetic dipoles: 1 s on 4 vCPUs (AMD EPYC).", "Together these used 39 vCPU-minutes."]}}